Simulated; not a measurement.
{"formula": "Ca3Mg7Au4", "space_group": "C2/m", "property": "electric field gradients and quadrupole couplings", "method": {"name": "r²SCAN", "program": "dft", "known_error": "These runs use's own PAW data, which differ from the ground state's."}, "notes": ["The gradients are for atoms at rest. Vzz is the tensor's principal value of largest size. A coupling is the size of eQVzz/h, for the isotope's tabulated quadrupole moment Q (Stone, IAEA, INDC(NDS)-0833, 2021). A site's number counts its element's sites in the structure's order.", "Spin–orbit coupling is left out, which can move the gradients at and beside Au. In our tests it moved some heavy elements' by next to nothing, and Bi's in Bi₂Se₃ by over half."], "caution": "Some of these results are doubtful; see the notes after them.", "structure": {"cell": {"a": 16.696, "b": 4.399, "c": 10.497, "beta": 123.99}, "sites": [["Ca", "2a", 0, 0, 0], ["Ca", "4i", 0.3079, 0, 0.2943], ["Mg", "2c", 0, 0, 0.5], ["Mg", "4i", 0.1677, 0, 0.4286], ["Mg", "4i", 0.3176, 0, 0.9806], ["Mg", "4i", 0.4893, 0, 0.7088], ["Au", "4i", 0.1124, 0, 0.8234], ["Au", "4i", 0.335, 0, 0.7334]], "relaxed_in": "r²SCAN", "starting_structure": "a calculated one from the Alexandria database"}, "values": {"sites": {"Ca1": {"Vzz_1e21_V_per_m2": 0.73, "asymmetry": 0.83, "isotope": "43Ca", "quadrupole_coupling_size_MHz": 0.722, "highest_NQR_line_MHz": 0.143}, "Ca2": {"Vzz_1e21_V_per_m2": 2.73, "asymmetry": 0.29, "isotope": "43Ca", "quadrupole_coupling_size_MHz": 2.69, "highest_NQR_line_MHz": 0.572}, "Mg1": {"Vzz_1e21_V_per_m2": -1.73, "asymmetry": 0.16, "isotope": "25Mg", "quadrupole_coupling_size_MHz": 8.33, "highest_NQR_line_MHz": 2.49}, "Mg2": {"Vzz_1e21_V_per_m2": 1.04, "asymmetry": 0.18, "isotope": "25Mg", "quadrupole_coupling_size_MHz": 5.02, "highest_NQR_line_MHz": 1.5}, "Mg3": {"Vzz_1e21_V_per_m2": -0.86, "asymmetry": 0.06, "isotope": "25Mg", "quadrupole_coupling_size_MHz": 4.13, "highest_NQR_line_MHz": 1.24}, "Mg4": {"Vzz_1e21_V_per_m2": -1.11, "asymmetry": 0.97, "isotope": "25Mg", "quadrupole_coupling_size_MHz": 5.35, "highest_NQR_line_MHz": 1.42}, "Au1": {"Vzz_1e21_V_per_m2": 13.7, "asymmetry": 0.12, "Vzz_axis": "at 69° to its shortest bond (to Mg)", "isotope": "197Au", "quadrupole_coupling_size_MHz": 181, "highest_NQR_line_MHz": 90.9}, "Au2": {"Vzz_1e21_V_per_m2": -8.28, "asymmetry": 0.52, "Vzz_axis": "towards a neighbouring Mg", "isotope": "197Au", "quadrupole_coupling_size_MHz": 110, "highest_NQR_line_MHz": 57.1}}}, "ground_state": {"method": "r²SCAN", "program": "dft", "energy_above_hull_meV_per_atom": 23, "magnetic_order": "none"}, "notes_on_the_results": {"notes": ["At Au1, a coarser mesh of k-points changes the gradient by 6%.", "By Löwdin's projections in the DFT code, Au1's d orbitals hold 9.79 electrons, and dxy + dx²−y² − (dxz + dyz)/2 − dz² is 0.00, with z along the axis of Vzz; Au2's d orbitals hold 9.79 electrons, and dxy + dx²−y² − (dxz + dyz)/2 − dz² is 0.00, with z along the axis of Vzz. These counts move charge from anions to cations, so they compare only between sites with like neighbours, and to about 0.03 electron. A positive imbalance makes Vzz more positive, but uneven p orbitals, which aren't counted, often outweigh it.", "The gradient at Au1 and Au2 is less sure than the known error says. Those of linear gold(I) were 11 to 38% too small, and those of square-planar gold(III) up to 1.9 mm/s off, most of all where the measured one is near zero.", "At Ca1, Ca2, Mg1, Mg2, Mg3 and Mg4, a coarser mesh of k-points may change the gradient by up to a quarter, or by 0.04 × 10²¹ V/m² where it is small.", "Where the asymmetry is near 1, Vzz's sign and axis say little."]}, "run_times": {"this_property": ["r²SCAN single point with electric field gradients (14 atoms, 648 k-points): 37 s on 16 vCPUs (Intel Xeon).", "r²SCAN single point with electric field gradients on a coarser k-mesh as a check (14 atoms, 288 k-points): 57 s on 4 vCPUs (Intel Xeon).", "r²SCAN single point (14 atoms, 288 k-points): 19 s on 16 vCPUs (AMD EPYC).", "Together these used 19 vCPU-minutes."]}}